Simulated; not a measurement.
{"formula": "FeSb3(PO4)4", "space_group": "Pm", "property": "Mössbauer parameters", "of": {"nucleus": "121Sb"}, "method": {"name": "r²SCAN", "program": "dft", "known_error": "In our tests its isomer shifts missed 16 measured ones by 0.5 mm/s on average, and its quadrupole couplings missed 83 measured ones of various elements, three of them Sb's, by 10% in the median."}, "notes": ["Those differ slightly, which adds to the error of any difference between the runs, and can by itself fail a check.", "The parameters are for atoms at rest. Velocities are for the γ ray of 37.13 keV. They are calculated without the U, on the structure and in the magnetic order that r²SCAN+U gave. The coupling is eQVzz, for the ground level's tabulated quadrupole moment Q of −543 mb (Stone, IAEA, INDC(NDS)-0833, 2021). A site's number counts its element's sites in the structure's order.", "The hyperfine field rests on the calculated magnetic order, leaves out its orbital and dipolar parts, and isn't given as a value. At Sb in Pd₂MnSb it was 15% too large (Phys. Rev. C 13, OSTI 7362589).", "The isomer shift is against InSb, from the density at the nucleus by a straight line that is fitted to the measured shifts of 16 sites. In our tests that line put InSb itself at +0.47 mm/s, and not at zero. How well it ranks similar crystals hasn't been tested.", "Spin–orbit coupling is left out, which can move the gradients at and beside Sb. In our tests it moved some heavy elements' by next to nothing, and Bi's in Bi₂Se₃ by over half.", "The gradients are those of the magnetic state, whose order, uneven filling of the orbitals or slight distortion can give a site a gradient or an asymmetry that the structure's symmetry forbids.", "The remaining notes are on the crystal's structure and ground state.", "In our tests on oxides, the gap in r²SCAN with a U missed measured ones by 0.5 eV on average, and was about as often too wide as too narrow.", "r²SCAN+U can choose the wrong magnetic order, or give one to a crystal that really has none."], "structure": {"cell": {"a": 4.979, "b": 6.547, "c": 9.931, "beta": 96.97}, "sites": [["Fe", "1a", 0.0132, 0, -0.0032], ["Sb", "1a", 0.0824, 0, 0.4424], ["Sb", "1b", 0.5879, 0.5, 0.1082], ["Sb", "1b", 0.6787, 0.5, 0.5931], ["P", "1a", 0.6054, 0, 0.1762], ["P", "1a", 0.6871, 0, 0.6853], ["P", "1b", 0.0245, 0.5, 0.8977], ["P", "1b", 0.0808, 0.5, 0.3726], ["O", "1a", 0.2979, 0, 0.1532], ["O", "1a", 0.6961, 0, 0.3295], ["O", "1a", 0.7706, 0, 0.8386], ["O", "1a", 0.9589, 0, 0.6219], ["O", "1b", 0.0159, 0.5, 0.742], ["O", "1b", 0.3848, 0.5, 0.3816], ["O", "1b", 0.7226, 0.5, 0.9277], ["O", "1b", 0.9664, 0.5, 0.2231], ["O", "2c", 0.163, 0.3041, 0.9584], ["O", "2c", 0.5227, 0.1895, 0.6388], ["O", "2c", 0.7339, 0.1785, 0.1039], ["O", "2c", 0.9657, 0.3198, 0.452]], "relaxed_in": "r²SCAN+U (U = 2.5 eV on Fe)", "starting_structure": "a calculated one from the Alexandria database"}, "values": {"sites": {"Sb1": {"isomer_shift_mm_per_s": -6.09, "quadrupole_coupling_mm_per_s": 15.01, "Vzz_1e21_V_per_m2": -34.2, "asymmetry": 0.17, "Vzz_axis": "at 34° to its shortest bond (to O)", "contact_hyperfine_field_T": null}, "Sb2": {"isomer_shift_mm_per_s": -7.24, "quadrupole_coupling_mm_per_s": 13.65, "Vzz_1e21_V_per_m2": -31.1, "asymmetry": 0.18, "Vzz_axis": "at 33° to its shortest bond (to O)", "contact_hyperfine_field_T": null}, "Sb3": {"isomer_shift_mm_per_s": -11.85, "quadrupole_coupling_mm_per_s": -7.45, "Vzz_1e21_V_per_m2": 17.0, "asymmetry": 0.34, "Vzz_axis": "at 85° to its shortest bond (to O)", "contact_hyperfine_field_T": null}}, "mean_isomer_shift_mm_per_s": -8.4}, "ground_state": {"method": "r²SCAN+U", "program": "dft", "energy_above_hull_meV_per_atom": 73, "magnetic_order": "antiferromagnetic"}, "notes_on_the_results": {"notes": ["At Sb1 the calculation gives a contact hyperfine field of size 2.5 T.", "At Sb2 the calculation gives a contact hyperfine field of zero.", "At Sb3 the calculation gives a contact hyperfine field of zero.", "By Löwdin's projections, Sb1's valence shell holds 1.76 s and 1.68 p electrons, of which the p orbital along the axis of Vzz holds 0.73 electrons, and the two across it 0.47 each on average; Sb2's valence shell holds 1.79 s and 1.65 p electrons, of which the p orbital along the axis of Vzz holds 0.69 electrons, and the two across it 0.48 each on average; Sb3's valence shell holds 1.92 s and 1.46 p electrons, of which the p orbital along the axis of Vzz holds 0.42 electrons, and the two across it 0.52 each on average. These counts move charge from anions to cations, so they compare only between sites with like neighbours, and to about 0.03 electron. In our tests such counts followed large changes of a gradient, but not always those of about 10%. In a few test crystals an s electron was worth about −19 mm/s of shift, and a p electron +1."]}, "run_times": {"this_property": ["r²SCAN single point, 2 runs (48 atoms, spin-polarised): 20 s (18 k-points) and 50 s (63 k-points) on 16 vCPUs (AMD EPYC).", "r²SCAN single point with electric field gradients (48 atoms, 63 k-points, spin-polarised): 2.4 min on 16 vCPUs (AMD EPYC).", "r²SCAN single point (48 atoms, 63 k-points, spin-polarised): 2.7 min on 16 vCPUs (AMD EPYC).", "Together these used 99 vCPU-minutes."]}}